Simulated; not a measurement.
{"formula": "HfMnCo2Ir2Al2", "space_group": "P-4m2", "property": "magnetic moments under pressure", "method": {"name": "r²SCAN, from cells of slightly less and more volume with the shape and atoms relaxed, at 0 K", "program": "dft", "known_error": "In our tests of r²SCAN on three strongly magnetic metals, the net moment's fall with pressure was within 12% of the measured one in two of them, but three times too small in YFe₂, and in 29 crystals whose d ln m/d ln V was 1 or more, another meta-GGA found no magnetic order in half, and typically differed by a factor of two in the rest."}, "notes": ["The values leave out spin–orbit coupling.", "The remaining notes are on the crystal's structure and ground state.", "r²SCAN can give a metal moments that are too large, or that the real one lacks, and can choose the wrong order."], "structure": {"cell": {"a": 4.237, "c": 6.127}, "sites": [["Hf", "1a", 0, 0, 0], ["Mn", "1c", 0.5, 0.5, 0.5], ["Co", "2g", 0, 0.5, 0.2638], ["Ir", "2g", 0, 0.5, 0.7398], ["Al", "1b", 0.5, 0.5, 0], ["Al", "1d", 0, 0, 0.5]], "relaxed_in": "r²SCAN", "starting_structure": "a calculated one from the Open Quantum Materials Database"}, "values": {"log_moment_slope_with_log_volume": 0.8, "hydrostatic_bulk_modulus_GPa": 200}, "ground_state": {"method": "r²SCAN", "program": "dft", "energy_above_hull_meV_per_atom": 0, "magnetic_order": "ferromagnetic"}, "notes_on_the_results": {"notes": ["With 2% less and more volume (steps of 0.02 in ln V), and the shape and atoms relaxed, in the same magnetic order, the pressure changes by +4.20 and −3.81 GPa, which is a bulk modulus of 200 GPa. Each 1% of volume changes a by 0.34% and c by 0.32%.", "The integral of the spin density's size, which is 0.90 μB per atom, changes by −1.57% when squeezed and by +1.65% when stretched, so d ln m/d ln V is 0.80. The net moment changes by −0.015 and +0.023 μB per formula unit."]}, "run_times": {"this_property": ["r²SCAN relaxation in a fixed cell, 5 runs (8 atoms, 810 k-points, spin-polarised): from 19 s (2 steps) to 54 s (3 steps) on 16 vCPUs, summing to 2.4 min."]}}